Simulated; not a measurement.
{"formula": "LiBiW2O8", "space_group": "P2/c", "property": "effective masses", "method": {"name": "r²SCAN without spin–orbit coupling or phonons, as the bare bands' conductivity masses, averaged over each edge's carriers at 300 K", "program": "The DFT code and BoltzTraP2 26.3.1", "known_error": "Without spin–orbit coupling, masses in compounds of Tl, Pb, Bi, Po or At can be far off, and in our tests on two lead chalcogenides were about four times the measured ones or more."}, "notes": ["A carrier's mass is the harmonic mean over directions.", "The distance to the next band is the least at one k-point, among the states within 0.1 eV of the edge.", "Spin–orbit coupling on its heavy atoms can change the masses markedly.", "Coordinates of k are in the reciprocal axes of the conventional cell.", "The remaining notes are on the crystal's structure and ground state.", "With spin–orbit coupling a gap in r²SCAN is usually too narrow, so it needn't be nearer the real one than the gap without."], "structure": {"cell": {"a": 4.976, "b": 6.103, "c": 11.054, "beta": 114.48}, "sites": [["Li", "2e", 0, 0.2657, 0.25], ["Bi", "2f", 0.5, 0.8264, 0.25], ["W", "4g", 0.2681, 0.3274, 0.0189], ["O", "4g", 0.1518, 0.3975, 0.5955], ["O", "4g", 0.2225, 0.1487, 0.1364], ["O", "4g", 0.2754, 0.1403, 0.8956], ["O", "4g", 0.3455, 0.4115, 0.3909]], "relaxed_in": "r²SCAN", "starting_structure": "a calculated one from the Materials Project"}, "values": {"electron_mass_mₑ": 1.9, "electron_masses_by_direction_mₑ": {"at 8° from the normal to the bc plane": 1.4, "along b": 1.7, "at 8° from c": 3.0}, "electron_density_of_states_mass_mₑ": 3.4, "effective_density_of_conduction_states_at_300_K_per_cm3": 1.6e+20, "conduction_bottom_at": "near k = (0.16, 0.5, −0.51)", "distance_to_the_next_conduction_band_eV": 0.03, "hole_mass_mₑ": 0.64, "hole_masses_by_direction_mₑ": {"at 4° from the normal to the ab plane": 0.4, "at 4° from a": 0.82, "along b": 1.1}, "hole_density_of_states_mass_mₑ": 0.68, "effective_density_of_valence_states_at_300_K_per_cm3": 1.4e+19, "valence_top_at": "zone-boundary point k = (0, 0.5, 0)", "distance_to_the_next_valence_band_eV": 1.28}, "ground_state": {"method": "r²SCAN", "program": "dft", "energy_above_hull_meV_per_atom": 0, "magnetic_order": "none"}, "notes_on_the_results": {"notes": ["The remaining notes are on the crystal's structure and ground state.", "Without spin–orbit coupling, a wide gap in r²SCAN of an oxide of Bi is typically within about 10% of the measured edge of absorption."]}, "run_times": {"this_property": ["r²SCAN single point with band energies, 6 runs (24 atoms, 36 k-points): from 15 s (bands at 57 k-points) to 26 s (bands at 320 k-points) on 16 vCPUs (Intel Xeon), summing to 2.1 min.", "r²SCAN single point with band energies (24 atoms, 36 k-points, bands at 1 k-point): 14 s on 4 vCPUs (Intel Xeon).", "BoltzTraP2, band interpolation and Boltzmann transport (24 atoms, 4 bands, 665 irreducible k-points): 24 s on 4 vCPUs (AMD EPYC).", "Together these used 36 vCPU-minutes."]}}